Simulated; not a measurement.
{"material": "amorphous SiZrO₄ on GaN", "family": "amorphous insulators on GaN and silicon carbide", "design": {"channel": "GaN", "host": "Zr", "guest": "Si", "share": 0.5, "nitrogen": 0}, "what": "one periodic stack of amorphous SiZrO₄ and GaN(0001), with two interfaces", "formula": "Ga120Zr19H18N120O85Si19", "method": "Quenched from the melt with the learned potential PET-MAD, and partly relaxed in r²SCAN with the channel's inner planes held. The barriers use this stack's line-up, HSE06 edges for the channel, and dielectric-dependent PBE0 edges for the vibrating glass. The channel is two mirrored halves, whose backs are capped with hydrogen and face each other across a gap.", "check_against_measurements": {"summary": "Barriers for holes were compared with 18 photoemission values from three groups, mostly of simple oxides on GaN. A change of insulator within one group's values was 0.63 eV off, against 1.03 eV for predicting no change, but among the metal oxides alone it was hardly better than predicting no change. Barriers for electrons failed the same check (1.6 eV off, no better than no change), and oxynitrides, the interface's own dipole and the other properties are unchecked.", "properties": {"barrier for holes": {"bar": "missed, with an error in a change of 0.63 eV, where 0.5 was allowed and predicting no change gives 1.03", "least_change_taken_as_resolved": "0.65 eV"}}, "failed": {"barrier for electrons": "an error in a change of 1.63 eV, against a bar of 0.50 and 1.60 for predicting no change"}}, "known_limit": "Against 12 measured cases on GaN and SiC, ten of this method's conduction edges were within about 0.8 eV, as often high as low. MgO's was about 3 eV too low, and that of an oxide of Al and Ti 1.5 eV too high. So a change in the barrier for electrons between insulators was no better than predicting none.", "caveats": ["By our own rule, a cell is partly crystallised if its cations' strongest Bragg peak is over half a perfect crystal's. Glassy ones have 0.15 to 0.4 of it, and some lie between.", "The hybrid's gaps of these glasses can miss those of real films by about 2 eV either way. Silica's is 9.9 eV against a measured 8.9 (Afanas'ev and Stesmans, 2000), and MgO's barriers on GaN are 2.3 eV for holes and 0.1 for electrons, against a measured 1.2 and 2.8 (Supardan and colleagues, 2019)."], "against_photoemission": "This very pair wasn't compared. In the check's SiO₂ on GaN, the barrier for holes is within 0.1 eV of the median of 2 series of measurements (whose values span 1.2 eV). In the check's ZrO₂ on GaN, the insulator's conduction edge over the channel's valence edge is 0.32 eV below one group's measured value, and the barrier for holes is 0.75 eV above one group's measured value. This design may miss by another amount.", "quench_ps": 13.8, "partly_crystallised": false, "strongest_bragg_peak_of_the_cations": 0.241, "barriers_ev": {"electrons": 2.284, "holes": 1.87}, "r2scan_gap_at_one_k_point_ev": 2.237, "largest_force_left_ev_angstrom": 0.05, "structure_from_learned_potential": {"lattice_angstrom": [[9.567, 5.524, 0.0], [-9.567, 5.524, 0.0], [0.0, 0.0, 47.319]], "sites_fractional": [["Ga", 0.0036, 0.5008, 0.5916], ["Ga", 0.1694, 0.8363, 0.5934], ["Ga", 0.0001, 0.0014, 0.5927], ["Ga", 0.1673, 0.3364, 0.5937], ["Ga", 0.3382, 0.6663, 0.5925], ["Ga", 0.3257, 0.1657, 0.5929], ["Ga", 0.498, 0.4942, 0.5941], ["Ga", 0.6639, 0.8327, 0.5865], ["Ga", 0.4991, 0.0001, 0.5912], ["Ga", 0.6646, 0.3289, 0.5939], ["Ga", 0.8378, 0.6662, 0.594], ["Ga", 0.8343, 0.1717, 0.5931], ["N", 0.1721, 0.6699, 0.5793], ["N", 0.3318, 0.0015, 0.5794], ["N", 0.163, 0.1693, 0.5785], ["N", 0.3354, 0.4972, 0.5787], ["N", 0.4999, 0.834, 0.5774], ["N", 0.5, 0.3298, 0.5797], ["N", 0.6679, 0.665, 0.5812], ["N", 0.8307, 0.0019, 0.5796], ["N", 0.6665, 0.1662, 0.5789], ["N", 0.8315, 0.496, 0.5798], ["N", 0.0006, 0.8341, 0.5794], ["N", 0.0017, 0.3345, 0.5788], ["Ga", 0.1678, 0.6675, 0.5382], ["Ga", 0.3324, 0.0002, 0.5382], ["Ga", 0.1667, 0.1678, 0.538], ["Ga", 0.3332, 0.4989, 0.5382], ["Ga", 0.4985, 0.8331, 0.5367], ["Ga", 0.5, 0.3324, 0.5386], ["Ga", 0.6667, 0.6643, 0.5381], ["Ga", 0.8347, 0.0021, 0.5377], ["Ga", 0.6669, 0.1672, 0.538], ["Ga", 0.8326, 0.4987, 0.5384], ["Ga", 0.0004, 0.8336, 0.5384], ["Ga", 0.001, 0.3337, 0.538], ["N", 0.0, 0.5, 0.5245], ["N", 0.1667, 0.8333, 0.5245], ["N", 0.0, 0.0, 0.5245], ["N", 0.1667, 0.3333, 0.5245], ["N", 0.3333, 0.6667, 0.5245], ["N", 0.3333, 0.1667, 0.5245], ["N", 0.5, 0.5, 0.5245], ["N", 0.6667, 0.8333, 0.5245], ["N", 0.5, 0.0, 0.5245], ["N", 0.6667, 0.3333, 0.5245], ["N", 0.8333, 0.6667, 0.5245], ["N", 0.8333, 0.1667, 0.5245], ["Ga", 0.0, 0.5, 0.4832], ["Ga", 0.1667, 0.8333, 0.4832], ["Ga", 0.0, 0.0, 0.4832], ["Ga", 0.1667, 0.3333, 0.4832], ["Ga", 0.3333, 0.6667, 0.4832], ["Ga", 0.3333, 0.1667, 0.4832], ["Ga", 0.5, 0.5, 0.4832], ["Ga", 0.6667, 0.8333, 0.4832], ["Ga", 0.5, 0.0, 0.4832], ["Ga", 0.6667, 0.3333, 0.4832], ["Ga", 0.8333, 0.6667, 0.4832], ["Ga", 0.8333, 0.1667, 0.4832], ["N", 0.1667, 0.6667, 0.4696], ["N", 0.3333, 1.0, 0.4696], ["N", 0.1667, 0.1667, 0.4696], ["N", 0.3333, 0.5, 0.4696], ["N", 0.5, 0.8333, 0.4696], ["N", 0.5, 0.3333, 0.4696], ["N", 0.6667, 0.6667, 0.4696], ["N", 0.8333, 1.0, 0.4696], ["N", 0.6667, 0.1667, 0.4696], ["N", 0.8333, 0.5, 0.4696], ["N", 0.0, 0.8333, 0.4696], ["N", 1.0, 0.3333, 0.4696], ["Ga", 0.1667, 0.6667, 0.4283], ["Ga", 0.3333, 1.0, 0.4283], ["Ga", 0.1667, 0.1667, 0.4283], ["Ga", 0.3333, 0.5, 0.4283], ["Ga", 0.5, 0.8333, 0.4283], ["Ga", 0.5, 0.3333, 0.4283], ["Ga", 0.6667, 0.6667, 0.4283], ["Ga", 0.8333, 1.0, 0.4283], ["Ga", 0.6667, 0.1667, 0.4283], ["Ga", 0.8333, 0.5, 0.4283], ["Ga", 0.0, 0.8333, 0.4283], ["Ga", 1.0, 0.3333, 0.4283], ["N", 0.0, 0.5, 0.4148], ["N", 0.1667, 0.8333, 0.4148], ["N", 0.0, 0.0, 0.4148], ["N", 0.1667, 0.3333, 0.4148], ["N", 0.3333, 0.6667, 0.4148], ["N", 0.3333, 0.1667, 0.4148], ["N", 0.5, 0.5, 0.4148], ["N", 0.6667, 0.8333, 0.4148], ["N", 0.5, 0.0, 0.4148], ["N", 0.6667, 0.3333, 0.4148], ["N", 0.8333, 0.6667, 0.4148], ["N", 0.8333, 0.1667, 0.4148], ["Ga", 0.0, 0.5, 0.3734], ["Ga", 0.1667, 0.8333, 0.3734], ["Ga", 0.0, 0.0, 0.3734], ["Ga", 0.1667, 0.3333, 0.3734], ["Ga", 0.3333, 0.6667, 0.3734], ["Ga", 0.3333, 0.1667, 0.3734], ["Ga", 0.5, 0.5, 0.3734], ["Ga", 0.6667, 0.8333, 0.3734], ["Ga", 0.5, 0.0, 0.3734], ["Ga", 0.6667, 0.3333, 0.3734], ["Ga", 0.8333, 0.6667, 0.3734], ["Ga", 0.8333, 0.1667, 0.3734], ["N", 0.1667, 0.6667, 0.3599], ["N", 0.3333, 1.0, 0.3599], ["N", 0.1667, 0.1667, 0.3599], ["N", 0.3333, 0.5, 0.3599], ["N", 0.5, 0.8333, 0.3599], ["N", 0.5, 0.3333, 0.3599], ["N", 0.6667, 0.6667, 0.3599], ["N", 0.8333, 1.0, 0.3599], ["N", 0.6667, 0.1667, 0.3599], ["N", 0.8333, 0.5, 0.3599], ["N", 0.0, 0.8333, 0.3599], ["N", 1.0, 0.3333, 0.3599], ["H", 0.3333, 1.0, 0.3383], ["H", 0.1667, 0.1667, 0.3383], ["H", 0.3333, 0.5, 0.3383], ["H", 0.5, 0.8333, 0.3383], ["H", 0.6667, 0.6667, 0.3383], ["H", 0.6667, 0.1667, 0.3383], ["H", 0.8333, 0.5, 0.3383], ["H", 0.0, 0.8333, 0.3383], ["H", 1.0, 0.3333, 0.3383], ["Ga", 0.0005, 0.5002, 0.0021], ["Ga", 0.1711, 0.8337, 0.9998], ["Ga", 0.9944, 0.9988, 0.0006], ["Ga", 0.1683, 0.3344, 0.9999], ["Ga", 0.3322, 0.6651, 0.9999], ["Ga", 0.3286, 0.1644, 1.0], ["Ga", 0.5042, 0.4977, 0.9983], ["Ga", 0.6643, 0.8269, 0.0002], ["Ga", 0.506, 0.9964, 0.9978], ["Ga", 0.6694, 0.3331, 0.9995], ["Ga", 0.8354, 0.6645, 0.0018], ["Ga", 0.8385, 0.1687, 0.0013], ["N", 0.167, 0.6665, 0.0145], ["N", 0.3402, 0.0022, 0.0123], ["N", 0.1602, 0.1653, 0.0139], ["N", 0.3381, 0.4988, 0.0127], ["N", 0.4981, 0.8288, 0.0136], ["N", 0.5, 0.3295, 0.0129], ["N", 0.6668, 0.6629, 0.0138], ["N", 0.8279, 0.9961, 0.0143], ["N", 0.6691, 0.1669, 0.0126], ["N", 0.8337, 0.4971, 0.0145], ["N", 0.004, 0.8366, 0.0132], ["N", 0.0049, 0.3362, 0.0148], ["Ga", 0.1671, 0.6669, 0.0551], ["Ga", 0.3351, 0.0006, 0.054], ["Ga", 0.1656, 0.1668, 0.0549], ["Ga", 0.3345, 0.5, 0.0542], ["Ga", 0.4996, 0.8329, 0.0546], ["Ga", 0.5002, 0.3332, 0.0543], ["Ga", 0.6659, 0.6659, 0.0548], ["Ga", 0.8324, 0.9992, 0.0551], ["Ga", 0.6665, 0.1666, 0.0542], ["Ga", 0.8332, 0.4991, 0.0553], ["Ga", 0.0012, 0.8343, 0.0547], ["Ga", 0.0012, 0.3338, 0.0554], ["N", 0.0, 0.5, 0.0684], ["N", 0.1667, 0.8333, 0.0684], ["N", 0.0, 0.0, 0.0684], ["N", 0.1667, 0.3333, 0.0684], ["N", 0.3333, 0.6667, 0.0684], ["N", 0.3333, 0.1667, 0.0684], ["N", 0.5, 0.5, 0.0684], ["N", 0.6667, 0.8333, 0.0684], ["N", 0.5, 0.0, 0.0684], ["N", 0.6667, 0.3333, 0.0684], ["N", 0.8333, 0.6667, 0.0684], ["N", 0.8333, 0.1667, 0.0684], ["Ga", 0.0, 0.5, 0.1098], ["Ga", 0.1667, 0.8333, 0.1098], ["Ga", 0.0, 0.0, 0.1098], ["Ga", 0.1667, 0.3333, 0.1098], ["Ga", 0.3333, 0.6667, 0.1098], ["Ga", 0.3333, 0.1667, 0.1098], ["Ga", 0.5, 0.5, 0.1098], ["Ga", 0.6667, 0.8333, 0.1098], ["Ga", 0.5, 0.0, 0.1098], ["Ga", 0.6667, 0.3333, 0.1098], ["Ga", 0.8333, 0.6667, 0.1098], ["Ga", 0.8333, 0.1667, 0.1098], ["N", 0.1667, 0.6667, 0.1233], ["N", 0.3333, 1.0, 0.1233], ["N", 0.1667, 0.1667, 0.1233], ["N", 0.3333, 0.5, 0.1233], ["N", 0.5, 0.8333, 0.1233], ["N", 0.5, 0.3333, 0.1233], ["N", 0.6667, 0.6667, 0.1233], ["N", 0.8333, 1.0, 0.1233], ["N", 0.6667, 0.1667, 0.1233], ["N", 0.8333, 0.5, 0.1233], ["N", 0.0, 0.8333, 0.1233], ["N", 1.0, 0.3333, 0.1233], ["Ga", 0.1667, 0.6667, 0.1647], ["Ga", 0.3333, 1.0, 0.1647], ["Ga", 0.1667, 0.1667, 0.1647], ["Ga", 0.3333, 0.5, 0.1647], ["Ga", 0.5, 0.8333, 0.1647], ["Ga", 0.5, 0.3333, 0.1647], ["Ga", 0.6667, 0.6667, 0.1647], ["Ga", 0.8333, 1.0, 0.1647], ["Ga", 0.6667, 0.1667, 0.1647], ["Ga", 0.8333, 0.5, 0.1647], ["Ga", 0.0, 0.8333, 0.1647], ["Ga", 1.0, 0.3333, 0.1647], ["N", 0.0, 0.5, 0.1782], ["N", 0.1667, 0.8333, 0.1782], ["N", 0.0, 0.0, 0.1782], ["N", 0.1667, 0.3333, 0.1782], ["N", 0.3333, 0.6667, 0.1782], ["N", 0.3333, 0.1667, 0.1782], ["N", 0.5, 0.5, 0.1782], ["N", 0.6667, 0.8333, 0.1782], ["N", 0.5, 0.0, 0.1782], ["N", 0.6667, 0.3333, 0.1782], ["N", 0.8333, 0.6667, 0.1782], ["N", 0.8333, 0.1667, 0.1782], ["Ga", 0.0, 0.5, 0.2195], ["Ga", 0.1667, 0.8333, 0.2195], ["Ga", 0.0, 0.0, 0.2195], ["Ga", 0.1667, 0.3333, 0.2195], ["Ga", 0.3333, 0.6667, 0.2195], ["Ga", 0.3333, 0.1667, 0.2195], ["Ga", 0.5, 0.5, 0.2195], ["Ga", 0.6667, 0.8333, 0.2195], ["Ga", 0.5, 0.0, 0.2195], ["Ga", 0.6667, 0.3333, 0.2195], ["Ga", 0.8333, 0.6667, 0.2195], ["Ga", 0.8333, 0.1667, 0.2195], ["N", 0.1667, 0.6667, 0.2331], ["N", 0.3333, 1.0, 0.2331], ["N", 0.1667, 0.1667, 0.2331], ["N", 0.3333, 0.5, 0.2331], ["N", 0.5, 0.8333, 0.2331], ["N", 0.5, 0.3333, 0.2331], ["N", 0.6667, 0.6667, 0.2331], ["N", 0.8333, 1.0, 0.2331], ["N", 0.6667, 0.1667, 0.2331], ["N", 0.8333, 0.5, 0.2331], ["N", 0.0, 0.8333, 0.2331], ["N", 1.0, 0.3333, 0.2331], ["H", 0.3333, 1.0, 0.2546], ["H", 0.1667, 0.1667, 0.2546], ["H", 0.3333, 0.5, 0.2546], ["H", 0.5, 0.8333, 0.2546], ["H", 0.6667, 0.6667, 0.2546], ["H", 0.6667, 0.1667, 0.2546], ["H", 0.8333, 0.5, 0.2546], ["H", 0.0, 0.8333, 0.2546], ["H", 1.0, 0.3333, 0.2546], ["O", 0.0279, 0.963, 0.7912], ["O", 0.555, 0.9838, 0.9611], ["O", 0.0438, 0.6771, 0.6762], ["O", 0.0286, 0.5348, 0.6305], ["Zr", 0.8868, 0.8469, 0.8588], ["O", 0.183, 0.3716, 0.9589], ["Zr", 0.4619, 0.2868, 0.6591], ["Si", 0.0103, 0.6654, 0.643], ["O", 0.6066, 0.9428, 0.8574], ["O", 0.643, 0.9616, 0.7907], ["O", 0.3674, 0.1842, 0.8277], ["O", 0.3948, 0.6605, 0.6278], ["O", 0.2592, 0.1699, 0.891], ["O", 0.3545, 0.9944, 0.86], ["Zr", 0.7, 0.6053, 0.8123], ["O", 0.8432, 0.657, 0.9639], ["Zr", 0.2169, 0.8645, 0.6826], ["Zr", 0.2664, 0.9233, 0.7571], ["O", 0.648, 0.1068, 0.6708], ["O", 0.8684, 0.6539, 0.6315], ["O", 0.2018, 0.8296, 0.9627], ["O", 0.9546, 0.3056, 0.7361], ["O", 0.2373, 0.8267, 0.7219], ["Si", 0.0531, 0.8347, 0.8009], ["Zr", 0.2582, 0.2585, 0.9306], ["O", 0.7035, 0.6234, 0.7231], ["O", 0.4727, 0.007, 0.7599], ["Zr", 0.4217, 0.8543, 0.8832], ["Si", 0.9005, 0.1422, 0.7419], ["O", 0.7916, 0.205, 0.845], ["O", 0.0842, 0.7585, 0.7751], ["O", 0.1946, 0.0413, 0.7417], ["O", 0.9731, 0.0691, 0.7238], ["Zr", 0.9224, 0.4038, 0.838], ["O", 0.5136, 0.6229, 0.6872], ["O", 0.6533, 0.8045, 0.9612], ["Zr", 0.3656, 0.6356, 0.7217], ["O", 0.7192, 0.5069, 0.918], ["O", 0.2938, 0.1673, 0.6307], ["Si", 0.0533, 0.9808, 0.7224], ["Zr", 0.7523, 0.1158, 0.8876], ["O", 0.5181, 0.8201, 0.9146], ["O", 0.1242, 0.5139, 0.9167], ["O", 0.5079, 0.8041, 0.7425], ["O", 0.0166, 0.6921, 0.9211], ["O", 0.2934, 0.649, 0.8738], ["O", 0.9842, 0.4403, 0.7989], ["O", 0.0387, 0.1655, 0.9189], ["Si", 0.7333, 0.4809, 0.8617], ["O", 0.7506, 0.82, 0.8263], ["O", 0.5606, 0.0804, 0.8973], ["O", 0.5564, 0.4029, 0.6931], ["O", 0.1492, 0.8146, 0.6325], ["Zr", 0.0091, 0.4829, 0.7571], ["O", 0.5164, 0.4755, 0.9594], ["Si", 0.5999, 0.4152, 0.9417], ["O", 0.3961, 0.0712, 0.6697], ["Zr", 0.4495, 0.1741, 0.888], ["Zr", 0.8851, 0.4775, 0.925], ["O", 0.9402, 0.9822, 0.9611], ["O", 0.6422, 0.292, 0.6342], ["O", 0.1109, 0.9897, 0.6893], ["Zr", 0.7493, 0.0051, 0.826], ["O", 0.8981, 0.1966, 0.9647], ["O", 0.4954, 0.4594, 0.6325], ["O", 0.2923, 0.8761, 0.9095], ["Zr", 0.1215, 0.1448, 0.6588], ["O", 0.0696, 0.3924, 0.8649], ["O", 0.3942, 0.8476, 0.6772], ["O", 0.262, 0.3335, 0.8421], ["O", 0.9466, 0.7452, 0.8258], ["O", 0.8785, 0.4997, 0.8746], ["O", 0.7869, 0.6613, 0.7751], ["O", 0.8834, 0.0358, 0.8695], ["O", 0.1685, 0.3647, 0.6328], ["O", 0.6893, 0.3589, 0.96], ["O", 0.8462, 0.2287, 0.63], ["O", 0.9489, 0.1359, 0.7741], ["Si", 0.4895, 0.9951, 0.6613], ["O", 0.7313, 0.055, 0.7401], ["Si", 0.261, 0.0254, 0.8385], ["O", 0.0151, 0.4907, 0.9623], ["O", 0.2211, 0.9232, 0.8111], ["Si", 0.5884, 0.9556, 0.7581], ["Si", 0.8381, 0.6639, 0.7422], ["O", 0.4938, 0.4509, 0.8085], ["Zr", 0.3709, 0.5222, 0.6558], ["O", 0.8387, 0.293, 0.9083], ["Si", 0.3445, 0.313, 0.8162], ["Si", 0.5523, 0.5291, 0.7095], ["Zr", 0.0411, 0.3967, 0.6645], ["Si", 0.7446, 0.2471, 0.6525], ["O", 0.4961, 0.9721, 0.6282], ["O", 0.2062, 0.5789, 0.7472], ["O", 0.8508, 0.3684, 0.6731], ["Zr", 0.8992, 0.8022, 0.935], ["O", 0.0087, 0.2164, 0.6762], ["O", 0.1018, 0.9408, 0.9271], ["O", 0.1116, 0.0045, 0.8513], ["O", 0.7184, 0.6181, 0.8574], ["O", 0.9515, 0.8193, 0.7308], ["O", 0.8284, 0.7975, 0.8974], ["O", 0.4705, 0.2874, 0.9239], ["Si", 0.1639, 0.5069, 0.9501], ["Si", 0.6069, 0.897, 0.9424], ["O", 0.3012, 0.6402, 0.9615], ["O", 0.3074, 0.3159, 0.6734], ["Si", 0.196, 0.4966, 0.887], ["O", 0.8923, 0.5528, 0.74], ["O", 0.7647, 0.0113, 0.9261], ["Zr", 0.1143, 0.2024, 0.8679], ["O", 0.2264, 0.5309, 0.6842], ["O", 0.2766, 0.1713, 0.9638], ["O", 0.2232, 0.2389, 0.7913], ["O", 0.257, 0.3979, 0.8972], ["O", 0.9931, 0.1378, 0.825], ["Si", 0.9181, 0.0987, 0.9431], ["O", 0.5922, 0.3403, 0.8699], ["Si", 0.1652, 0.8369, 0.9304], ["O", 0.4294, 0.5019, 0.7322], ["O", 0.9928, 0.0233, 0.6299], ["O", 0.7604, 0.458, 0.8274], ["Si", 0.057, 0.1233, 0.7951]]}, "structure_after_r2scan": {"lattice_angstrom": [[9.567, 5.524, 0.0], [-9.567, 5.524, 0.0], [0.0, 0.0, 47.319]], "sites_fractional": [["Ga", 0.0025, 0.5016, 0.592], ["Ga", 0.1686, 0.8364, 0.5934], ["Ga", 0.9996, 0.0016, 0.5931], ["Ga", 0.1664, 0.3366, 0.5938], ["Ga", 0.3366, 0.6663, 0.5924], ["Ga", 0.3255, 0.1662, 0.5932], ["Ga", 0.4978, 0.4944, 0.5941], ["Ga", 0.6637, 0.8333, 0.5871], ["Ga", 0.4983, 0.9994, 0.5915], ["Ga", 0.6639, 0.3288, 0.594], ["Ga", 0.8372, 0.6667, 0.594], ["Ga", 0.8335, 0.1723, 0.5933], ["N", 0.1705, 0.6699, 0.5793], ["N", 0.3315, 0.0019, 0.5797], ["N", 0.1627, 0.1697, 0.5787], ["N", 0.335, 0.4975, 0.5789], ["N", 0.4992, 0.8338, 0.5776], ["N", 0.4997, 0.3301, 0.5799], ["N", 0.6674, 0.6655, 0.5812], ["N", 0.8305, 0.0027, 0.5798], ["N", 0.6655, 0.1662, 0.5791], ["N", 0.8307, 0.4963, 0.58], ["N", 0.0001, 0.8347, 0.5795], ["N", 0.0011, 0.3355, 0.5791], ["Ga", 0.1675, 0.6675, 0.5382], ["Ga", 0.3324, 0.0003, 0.5383], ["Ga", 0.1666, 0.1679, 0.5382], ["Ga", 0.3331, 0.4988, 0.5383], ["Ga", 0.4985, 0.8333, 0.5369], ["Ga", 0.5, 0.3324, 0.5386], ["Ga", 0.6667, 0.6646, 0.5382], ["Ga", 0.8347, 0.0022, 0.5379], ["Ga", 0.6668, 0.1672, 0.5382], ["Ga", 0.8326, 0.4988, 0.5385], ["Ga", 0.0004, 0.8338, 0.5385], ["Ga", 0.0011, 0.3339, 0.5382], ["N", 0.0, 0.5, 0.5245], ["N", 0.1667, 0.8333, 0.5245], ["N", 0.0, 0.0, 0.5245], ["N", 0.1667, 0.3333, 0.5245], ["N", 0.3333, 0.6667, 0.5245], ["N", 0.3333, 0.1667, 0.5245], ["N", 0.5, 0.5, 0.5245], ["N", 0.6667, 0.8333, 0.5245], ["N", 0.5, 0.0, 0.5245], ["N", 0.6667, 0.3333, 0.5245], ["N", 0.8333, 0.6667, 0.5245], ["N", 0.8333, 0.1667, 0.5245], ["Ga", 0.0, 0.5, 0.4832], ["Ga", 0.1667, 0.8333, 0.4832], ["Ga", 0.0, 0.0, 0.4832], ["Ga", 0.1667, 0.3333, 0.4832], ["Ga", 0.3333, 0.6667, 0.4832], ["Ga", 0.3333, 0.1667, 0.4832], ["Ga", 0.5, 0.5, 0.4832], ["Ga", 0.6667, 0.8333, 0.4832], ["Ga", 0.5, 0.0, 0.4832], ["Ga", 0.6667, 0.3333, 0.4832], ["Ga", 0.8333, 0.6667, 0.4832], ["Ga", 0.8333, 0.1667, 0.4832], ["N", 0.1667, 0.6667, 0.4696], ["N", 0.3333, 1.0, 0.4696], ["N", 0.1667, 0.1667, 0.4696], ["N", 0.3333, 0.5, 0.4696], ["N", 0.5, 0.8333, 0.4696], ["N", 0.5, 0.3333, 0.4696], ["N", 0.6667, 0.6667, 0.4696], ["N", 0.8333, 1.0, 0.4696], ["N", 0.6667, 0.1667, 0.4696], ["N", 0.8333, 0.5, 0.4696], ["N", 0.0, 0.8333, 0.4696], ["N", 1.0, 0.3333, 0.4696], ["Ga", 0.1667, 0.6667, 0.4283], ["Ga", 0.3333, 1.0, 0.4283], ["Ga", 0.1667, 0.1667, 0.4283], ["Ga", 0.3333, 0.5, 0.4283], ["Ga", 0.5, 0.8333, 0.4283], ["Ga", 0.5, 0.3333, 0.4283], ["Ga", 0.6667, 0.6667, 0.4283], ["Ga", 0.8333, 1.0, 0.4283], ["Ga", 0.6667, 0.1667, 0.4283], ["Ga", 0.8333, 0.5, 0.4283], ["Ga", 0.0, 0.8333, 0.4283], ["Ga", 1.0, 0.3333, 0.4283], ["N", 0.0, 0.5, 0.4148], ["N", 0.1667, 0.8333, 0.4148], ["N", 0.0, 0.0, 0.4148], ["N", 0.1667, 0.3333, 0.4148], ["N", 0.3333, 0.6667, 0.4148], ["N", 0.3333, 0.1667, 0.4148], ["N", 0.5, 0.5, 0.4148], ["N", 0.6667, 0.8333, 0.4148], ["N", 0.5, 0.0, 0.4148], ["N", 0.6667, 0.3333, 0.4148], ["N", 0.8333, 0.6667, 0.4148], ["N", 0.8333, 0.1667, 0.4148], ["Ga", 0.0, 0.5, 0.3734], ["Ga", 0.1667, 0.8333, 0.3734], ["Ga", 0.0, 0.0, 0.3734], ["Ga", 0.1667, 0.3333, 0.3734], ["Ga", 0.3333, 0.6667, 0.3734], ["Ga", 0.3333, 0.1667, 0.3734], ["Ga", 0.5, 0.5, 0.3734], ["Ga", 0.6667, 0.8333, 0.3734], ["Ga", 0.5, 0.0, 0.3734], ["Ga", 0.6667, 0.3333, 0.3734], ["Ga", 0.8333, 0.6667, 0.3734], ["Ga", 0.8333, 0.1667, 0.3734], ["N", 0.1667, 0.6667, 0.3599], ["N", 0.3333, 1.0, 0.3599], ["N", 0.1667, 0.1667, 0.3599], ["N", 0.3333, 0.5, 0.3599], ["N", 0.5, 0.8333, 0.3599], ["N", 0.5, 0.3333, 0.3599], ["N", 0.6667, 0.6667, 0.3599], ["N", 0.8333, 1.0, 0.3599], ["N", 0.6667, 0.1667, 0.3599], ["N", 0.8333, 0.5, 0.3599], ["N", 0.0, 0.8333, 0.3599], ["N", 1.0, 0.3333, 0.3599], ["H", 0.3333, 1.0, 0.3383], ["H", 0.1667, 0.1667, 0.3383], ["H", 0.3333, 0.5, 0.3383], ["H", 0.5, 0.8333, 0.3383], ["H", 0.6667, 0.6667, 0.3383], ["H", 0.6667, 0.1667, 0.3383], ["H", 0.8333, 0.5, 0.3383], ["H", 0.0, 0.8333, 0.3383], ["H", 1.0, 0.3333, 0.3383], ["Ga", 0.0002, 0.5007, 0.0024], ["Ga", 0.1706, 0.8341, 0.0005], ["Ga", 0.9941, 0.9995, 0.0004], ["Ga", 0.168, 0.3352, 1.0], ["Ga", 0.3317, 0.6654, 0.0001], ["Ga", 0.3284, 0.1651, 0.9998], ["Ga", 0.5036, 0.4979, 0.9982], ["Ga", 0.6634, 0.8276, 0.0002], ["Ga", 0.5056, 0.9971, 0.9978], ["Ga", 0.6688, 0.3337, 0.9994], ["Ga", 0.8348, 0.6658, 0.002], ["Ga", 0.8386, 0.1694, 0.0013], ["N", 0.1667, 0.6667, 0.0147], ["N", 0.3403, 0.0032, 0.0124], ["N", 0.1601, 0.1659, 0.0137], ["N", 0.338, 0.4992, 0.0128], ["N", 0.4977, 0.8296, 0.0135], ["N", 0.5001, 0.3304, 0.0128], ["N", 0.6655, 0.6634, 0.0138], ["N", 0.8279, 0.9966, 0.0141], ["N", 0.6693, 0.1676, 0.0124], ["N", 0.8333, 0.4977, 0.0144], ["N", 0.0037, 0.8377, 0.0133], ["N", 0.0048, 0.3367, 0.0149], ["Ga", 0.167, 0.6668, 0.0553], ["Ga", 0.3353, 0.0009, 0.054], ["Ga", 0.1655, 0.1668, 0.0549], ["Ga", 0.3345, 0.5, 0.0543], ["Ga", 0.4995, 0.833, 0.0545], ["Ga", 0.5002, 0.3333, 0.0542], ["Ga", 0.6656, 0.666, 0.0548], ["Ga", 0.8324, 0.9993, 0.055], ["Ga", 0.6665, 0.1667, 0.0542], ["Ga", 0.8331, 0.4992, 0.0553], ["Ga", 0.0011, 0.8345, 0.0548], ["Ga", 0.0012, 0.3339, 0.0554], ["N", 0.0, 0.5, 0.0684], ["N", 0.1667, 0.8333, 0.0684], ["N", 0.0, 0.0, 0.0684], ["N", 0.1667, 0.3333, 0.0684], ["N", 0.3333, 0.6667, 0.0684], ["N", 0.3333, 0.1667, 0.0684], ["N", 0.5, 0.5, 0.0684], ["N", 0.6667, 0.8333, 0.0684], ["N", 0.5, 0.0, 0.0684], ["N", 0.6667, 0.3333, 0.0684], ["N", 0.8333, 0.6667, 0.0684], ["N", 0.8333, 0.1667, 0.0684], ["Ga", 0.0, 0.5, 0.1098], ["Ga", 0.1667, 0.8333, 0.1098], ["Ga", 0.0, 0.0, 0.1098], ["Ga", 0.1667, 0.3333, 0.1098], ["Ga", 0.3333, 0.6667, 0.1098], ["Ga", 0.3333, 0.1667, 0.1098], ["Ga", 0.5, 0.5, 0.1098], ["Ga", 0.6667, 0.8333, 0.1098], ["Ga", 0.5, 0.0, 0.1098], ["Ga", 0.6667, 0.3333, 0.1098], ["Ga", 0.8333, 0.6667, 0.1098], ["Ga", 0.8333, 0.1667, 0.1098], ["N", 0.1667, 0.6667, 0.1233], ["N", 0.3333, 1.0, 0.1233], ["N", 0.1667, 0.1667, 0.1233], ["N", 0.3333, 0.5, 0.1233], ["N", 0.5, 0.8333, 0.1233], ["N", 0.5, 0.3333, 0.1233], ["N", 0.6667, 0.6667, 0.1233], ["N", 0.8333, 1.0, 0.1233], ["N", 0.6667, 0.1667, 0.1233], ["N", 0.8333, 0.5, 0.1233], ["N", 0.0, 0.8333, 0.1233], ["N", 1.0, 0.3333, 0.1233], ["Ga", 0.1667, 0.6667, 0.1647], ["Ga", 0.3333, 1.0, 0.1647], ["Ga", 0.1667, 0.1667, 0.1647], ["Ga", 0.3333, 0.5, 0.1647], ["Ga", 0.5, 0.8333, 0.1647], ["Ga", 0.5, 0.3333, 0.1647], ["Ga", 0.6667, 0.6667, 0.1647], ["Ga", 0.8333, 1.0, 0.1647], ["Ga", 0.6667, 0.1667, 0.1647], ["Ga", 0.8333, 0.5, 0.1647], ["Ga", 0.0, 0.8333, 0.1647], ["Ga", 1.0, 0.3333, 0.1647], ["N", 0.0, 0.5, 0.1782], ["N", 0.1667, 0.8333, 0.1782], ["N", 0.0, 0.0, 0.1782], ["N", 0.1667, 0.3333, 0.1782], ["N", 0.3333, 0.6667, 0.1782], ["N", 0.3333, 0.1667, 0.1782], ["N", 0.5, 0.5, 0.1782], ["N", 0.6667, 0.8333, 0.1782], ["N", 0.5, 0.0, 0.1782], ["N", 0.6667, 0.3333, 0.1782], ["N", 0.8333, 0.6667, 0.1782], ["N", 0.8333, 0.1667, 0.1782], ["Ga", 0.0, 0.5, 0.2195], ["Ga", 0.1667, 0.8333, 0.2195], ["Ga", 0.0, 0.0, 0.2195], ["Ga", 0.1667, 0.3333, 0.2195], ["Ga", 0.3333, 0.6667, 0.2195], ["Ga", 0.3333, 0.1667, 0.2195], ["Ga", 0.5, 0.5, 0.2195], ["Ga", 0.6667, 0.8333, 0.2195], ["Ga", 0.5, 0.0, 0.2195], ["Ga", 0.6667, 0.3333, 0.2195], ["Ga", 0.8333, 0.6667, 0.2195], ["Ga", 0.8333, 0.1667, 0.2195], ["N", 0.1667, 0.6667, 0.2331], ["N", 0.3333, 1.0, 0.2331], ["N", 0.1667, 0.1667, 0.2331], ["N", 0.3333, 0.5, 0.2331], ["N", 0.5, 0.8333, 0.2331], ["N", 0.5, 0.3333, 0.2331], ["N", 0.6667, 0.6667, 0.2331], ["N", 0.8333, 1.0, 0.2331], ["N", 0.6667, 0.1667, 0.2331], ["N", 0.8333, 0.5, 0.2331], ["N", 0.0, 0.8333, 0.2331], ["N", 1.0, 0.3333, 0.2331], ["H", 0.3333, 1.0, 0.2546], ["H", 0.1667, 0.1667, 0.2546], ["H", 0.3333, 0.5, 0.2546], ["H", 0.5, 0.8333, 0.2546], ["H", 0.6667, 0.6667, 0.2546], ["H", 0.6667, 0.1667, 0.2546], ["H", 0.8333, 0.5, 0.2546], ["H", 0.0, 0.8333, 0.2546], ["H", 1.0, 0.3333, 0.2546], ["O", 0.0179, 0.9682, 0.7904], ["O", 0.5531, 0.9856, 0.9608], ["O", 0.0416, 0.6817, 0.6766], ["O", 0.0259, 0.5368, 0.6309], ["Zr", 0.8841, 0.8514, 0.8594], ["O", 0.1816, 0.3717, 0.9591], ["Zr", 0.4626, 0.2912, 0.6592], ["Si", 0.0087, 0.6686, 0.6433], ["O", 0.6029, 0.9476, 0.8568], ["O", 0.6446, 0.9677, 0.7907], ["O", 0.3719, 0.1912, 0.8348], ["O", 0.3854, 0.6618, 0.6284], ["O", 0.2564, 0.1733, 0.8912], ["O", 0.3386, 0.9831, 0.8612], ["Zr", 0.7045, 0.6137, 0.8127], ["O", 0.8376, 0.6599, 0.9643], ["Zr", 0.2144, 0.8703, 0.6824], ["Zr", 0.2706, 0.9338, 0.7573], ["O", 0.6461, 0.109, 0.6715], ["O", 0.867, 0.6574, 0.6318], ["O", 0.1973, 0.8275, 0.9634], ["O", 0.9617, 0.3221, 0.7355], ["O", 0.2362, 0.8371, 0.7218], ["Si", 0.0506, 0.8452, 0.8001], ["Zr", 0.2631, 0.2639, 0.9306], ["O", 0.7065, 0.634, 0.722], ["O", 0.4772, 0.0177, 0.7599], ["Zr", 0.4167, 0.8546, 0.8829], ["Si", 0.9104, 0.1598, 0.7423], ["O", 0.7925, 0.2106, 0.8451], ["O", 0.0876, 0.7685, 0.7752], ["O", 0.1969, 0.0516, 0.7426], ["O", 0.9778, 0.0809, 0.7245], ["Zr", 0.9265, 0.4082, 0.8379], ["O", 0.5147, 0.6303, 0.6863], ["O", 0.6519, 0.8079, 0.9612], ["Zr", 0.3695, 0.6503, 0.7208], ["O", 0.7221, 0.5117, 0.9182], ["O", 0.2956, 0.1732, 0.6309], ["Si", 0.0565, 0.9913, 0.723], ["Zr", 0.7449, 0.1166, 0.8876], ["O", 0.5227, 0.8281, 0.9137], ["O", 0.1223, 0.5151, 0.9169], ["O", 0.5145, 0.8181, 0.7417], ["O", 0.0135, 0.6917, 0.922], ["O", 0.2918, 0.6489, 0.8734], ["O", 0.9913, 0.4515, 0.7989], ["O", 0.0389, 0.1685, 0.9184], ["Si", 0.7434, 0.4905, 0.8619], ["O", 0.7475, 0.823, 0.8268], ["O", 0.553, 0.085, 0.896], ["O", 0.5545, 0.4092, 0.6932], ["O", 0.1482, 0.8171, 0.6327], ["Zr", 0.0153, 0.4982, 0.7572], ["O", 0.5133, 0.4733, 0.9592], ["Si", 0.6, 0.4171, 0.9411], ["O", 0.3956, 0.0743, 0.6695], ["Zr", 0.4485, 0.1839, 0.8852], ["Zr", 0.885, 0.4772, 0.9253], ["O", 0.942, 0.9848, 0.9607], ["O", 0.6407, 0.2936, 0.6345], ["O", 0.1138, 0.9986, 0.6899], ["Zr", 0.7474, 0.0098, 0.8264], ["O", 0.8984, 0.1972, 0.9647], ["O", 0.4951, 0.4638, 0.6327], ["O", 0.2883, 0.8613, 0.9108], ["Zr", 0.1202, 0.151, 0.6588], ["O", 0.0682, 0.3911, 0.8661], ["O", 0.393, 0.8511, 0.6783], ["O", 0.2615, 0.3406, 0.8441], ["O", 0.9466, 0.7541, 0.8251], ["O", 0.8868, 0.5061, 0.8748], ["O", 0.7853, 0.6692, 0.7748], ["O", 0.8776, 0.0382, 0.8695], ["O", 0.1658, 0.3637, 0.6331], ["O", 0.687, 0.3592, 0.9598], ["O", 0.8437, 0.2291, 0.6303], ["O", 0.9706, 0.1653, 0.774], ["Si", 0.4883, 0.9969, 0.6616], ["O", 0.7408, 0.0714, 0.7416], ["Si", 0.2534, 0.0259, 0.84], ["O", 0.0135, 0.4903, 0.9626], ["O", 0.2189, 0.9416, 0.8104], ["Si", 0.5942, 0.9676, 0.758], ["Si", 0.8385, 0.6736, 0.742], ["O", 0.4982, 0.4524, 0.8115], ["Zr", 0.3691, 0.525, 0.6557], ["O", 0.836, 0.2932, 0.9083], ["Si", 0.3491, 0.3176, 0.8199], ["Si", 0.5536, 0.5388, 0.7091], ["Zr", 0.0394, 0.4005, 0.6649], ["Si", 0.7429, 0.2482, 0.6528], ["O", 0.4958, 0.9732, 0.6287], ["O", 0.2129, 0.5967, 0.7469], ["O", 0.8485, 0.3695, 0.6736], ["Zr", 0.9003, 0.8035, 0.935], ["O", 0.0078, 0.2209, 0.6768], ["O", 0.1041, 0.9412, 0.9269], ["O", 0.1056, 0.0083, 0.8522], ["O", 0.7266, 0.6266, 0.858], ["O", 0.9529, 0.8302, 0.7314], ["O", 0.8279, 0.8063, 0.8982], ["O", 0.4725, 0.2926, 0.9223], ["Si", 0.1625, 0.5069, 0.9502], ["Si", 0.6074, 0.9009, 0.9421], ["O", 0.2997, 0.6401, 0.9617], ["O", 0.3069, 0.3191, 0.6737], ["Si", 0.1961, 0.4986, 0.8875], ["O", 0.8947, 0.564, 0.7402], ["O", 0.7649, 0.0165, 0.9261], ["Zr", 0.1082, 0.2049, 0.869], ["O", 0.2258, 0.5342, 0.6843], ["O", 0.2803, 0.174, 0.9635], ["O", 0.2319, 0.2333, 0.7948], ["O", 0.2607, 0.405, 0.8986], ["O", 0.9933, 0.1439, 0.8255], ["Si", 0.919, 0.1011, 0.9427], ["O", 0.6028, 0.3511, 0.87], ["Si", 0.1636, 0.8345, 0.931], ["O", 0.4329, 0.5166, 0.732], ["O", 0.9934, 0.0244, 0.6303], ["O", 0.7697, 0.4686, 0.8275], ["Si", 0.0612, 0.1319, 0.7959]]}, "definitions": "The barrier for holes is the channel's valence edge less the insulator's, and that for electrons is the insulator's conduction edge less the channel's. By our own rule, the glass's valence edge passes over one filled level for every 20 anions, which in oxides usually puts it 0.2 to 0.7 eV under the highest, and with nitrogen can put it further. Its conduction edge passes over up to as many empty levels that are spread over fewer than ten atoms.", "run_times": ["r²SCAN and HSE06 on the channel's crystal (4 atoms): 11 s on 16 vCPUs (Intel Xeon).", "melt, quench and vibrations of the glass with PET-MAD, 6 runs (108 atoms): 3,154 to 3,234 s each on 4 vCPUs (AMD EPYC).", "r²SCAN relaxation of the glass in the DFT code, 6 runs (108 atoms): 109 to 678 s each on 16 vCPUs (AMD EPYC, Intel Xeon).", "levels of the glass in the DFT code, once with HSE06 and twice with dielectric-dependent PBE0, 6 runs (108 atoms): 219 to 726 s each on 16 vCPUs (AMD EPYC, Intel Xeon).", "melt and quench of the insulator on the channel with PET-MAD, 10 runs (291 atoms): 801 to 1,720 s each on 16 vCPUs (AMD EPYC, Intel Xeon).", "r²SCAN relaxation of the stack in the DFT code, 10 runs (381 atoms): 300 to 501 s each on 16 vCPUs (AMD EPYC, Intel Xeon)."]}